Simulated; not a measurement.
{"case": "C in place of Ge at the interface of NiGe(212) on Ge(001)", "method": "The results below are calculated by density functional theory, and not measured. Each follows the name of its functional. The learned potential PET-MAD relaxed 279 starting structures. From its lowest and undistorted sites, r²SCAN in our DFT code (PAW, 500 eV, Gaussian smearing of 0.1 eV) relaxed 27 to 0.02 eV/Å on a shifted 3×3 k-mesh, and gave the listed sites' values on 6×5. The slab has a dipole correction. Its two ends are held, at the distance that PET-MAD's relaxation or else the clean cell gave, unless r²SCAN's stress across it was over 0.3 GPa and so reset that. HSE06, also in our DFT code, ran on the whole cell at r²SCAN's structures. Its value is its difference from r²SCAN on 2×2, added to r²SCAN's. Taking that on 2×2 with another shift instead moves the energies and shifts that are given by up to 0.03 eV. For 5 of HSE06's sites our DFT code warned that a state with a gap or unpaired electrons might lie lower, which wasn't pursued. Band edges are the bulk crystal's in the same functional, placed in the cell by the potential at its atoms. For the lower density, only each region's lowest site, and any undistorted rival of a distorted one, were relaxed again by r²SCAN in a wider cell, with spin where they had it and values on 2×4. The meshes leave a change of under about 0.03 eV between the densities unresolved. A site has spin only where a moment is given. Nothing has spin–orbit coupling.", "check_against_measurements": "This method failed its check against measurements: r²SCAN missed 14 segregation and partition energies at silicides and germanides by 0.46 eV (root mean square), against 0.28 eV for guessing zero, though nearly all of those rest on one study each and about half weren't at equilibrium. Its shifts at the lowest site missed 22 measured changes in the effective barrier, mostly at unknown densities of dopant, by 0.26 eV, against 0.29 eV for guessing no change, and had the right sign for only 11 of the 15 that were 0.1 eV or more. No measurement tested the segregation energy from the semiconductor's interior, which site is lowest, the barriers themselves, or any value in HSE06 or at the lower density.", "numerical_checks": "In 24 cases at contacts, r²SCAN single points in VASP came within 0.08 eV of our DFT code's for one segregation energy each and any shift, and a finer k-mesh moved those by up to 0.04 eV. A longer search found no lower site for that energy but for a form of Se in Si that only a dense sheet can take. A slab thinner by a fifth moved four dopants' energies at one contact by up to 0.07 eV from the semiconductor's interior and 0.13 eV from the metal's.", "limits": "This is one ordered interface at 0 K, with one dopant atom in each cell. It has no steps, dislocations, vacancies, clusters or second phases, which can dominate a real sample, and nothing tests whether so much of the dopant would dissolve.", "interface": "Calculated figures here are r²SCAN's, unless another method is named. NiGe (MnP type, space group Pnma, with a = 5.31, b = 3.45 and c = 5.80 Å before straining) is laid with its (212) face on Ge(001), and its [−1 0 1] direction along the semiconductor's [1 −1 0]. The semiconductor has r²SCAN's own lattice, and the contact is strained to fit it, by +2.1% along that direction and +1.1% across it, with a shear strain of 2.2%. That leaves it under a mean tension of 3.5 GPa, which a relaxed film lacks. That stress lowers a dopant's energy inside the contact by about 0.11 eV for each 5 Å³ that it adds, and does the opposite for one that shrinks the crystal. This orientation was picked because it fits a small cell, and needn't be the one in which a real film grows. The Ge ends in a plane of 3 Ge (a whole one has 4), with 1 bond between those atoms. The next plane has 1 Ni, and the one over it 4 Ni and 4 Ge. At the interface, 1 Ni lies off the contact's own sites, and is counted with it. The bonds from the semiconductor to the contact, up to 1.2 times the sum of the covalent radii, are 10 Ge–Ni of 2.33 to 2.55 Å and 3 Ge–Ge of 2.63 to 2.83 Å. The slab has 30 Å of the semiconductor under 17 Å of the contact. The contact's far face is held on the strained crystal's sites, and is bare. Hydrogen closes every bond of the semiconductor's far face. The learned potential PET-MAD searched over where each crystal ends and how the two lie, with single atoms of Ni and Ge added or removed, and r²SCAN relaxed 10 of its lowest structures. The lowest of those was taken. Short anneals with that potential then found no lower arrangement of the same atoms. The search may have missed a lower structure, and kept only abrupt ones, so any mixing or further reaction of the two crystals is left out. The structure wasn't compared with a measured one.", "definitions": "The segregation energy is that of the cell with C on the lowest site found at the interface, less that with it on the lowest found in one side's interior, both in place of Ge. It is negative where the dopant prefers the interface, which reaches from about 3.6 Å under the boundary to 3.9 Å over it. The boundary is the height at which Ge, below, meets NiGe. The energies in sites count from that lowest site at the interface. Every cell is neutral and has one dopant, so in an interior too the dopants form a sheet. Its carriers can pass to the other side, 1 to 2 nm away, so that reference isn't a bulk crystal's at a set Fermi level. The shift is the doped cell's barrier for electrons less the clean cell's, from the electrostatic potential at the deep atoms of each side, so that it includes any band bending in the first 1 to 2 nm. The barrier for holes changes by as much the other way. A barrier lies between the Fermi level and a band edge of bulk Ge, and is negative where the Fermi level is in that band. C was also tried in place of Ni or as an interstitial, with DFT only where the potential put that near the lowest. Sites that replace different atoms are compared at the chemical potentials that the crystals Ge and NiGe set.", "warnings": ["HSE06 had a coarse k-mesh here, on which other contacts' shifts were up to about 0.1 eV off.", "In r²SCAN the fit leaves NiGe under a mean tension of 3.5 GPa, which can move a misfitting dopant's energy there by tenths of an eV from a relaxed film's.", "Some of these results are doubtful; see the notes after them."], "dopant_density_in_1e14_per_cm2": 1.55, "segregation_energy_eV": {"from the interior of Ge": {"r2SCAN": -0.55, "HSE06": -0.12}, "from the interior of NiGe": {"r2SCAN": -0.89, "HSE06": -0.94}}, "electron_barrier_shift_eV": {"r2SCAN": 0.01, "HSE06": 0.01}, "lowest_site_at_the_interface": {"relaxed_in": "r2SCAN", "place": "the second atomic layer of NiGe", "sort": "in place of Ge", "height_over_the_boundary_A": 1.6, "neighbours": "6 Ni at 1.91 to 2.05 Å", "replaces_atom": 103, "moved_off_that_site_A": 0.6, "largest_move_of_another_atom_A": 1.0}, "partition_energy_eV": {"inside NiGe less inside Ge": {"r2SCAN": 0.34, "HSE06": 0.81}}, "barriers_eV": {"r2SCAN": {"clean": {"for electrons": 0.35, "for holes": 0.01}, "doped": {"for electrons": 0.36, "for holes": 0.0}}, "HSE06": {"clean": {"for electrons": 0.61, "for holes": 0.13}, "doped": {"for electrons": 0.62, "for holes": 0.12}}}, "at_a_lower_density_in_r2SCAN": {"dopant_density_in_1e14_per_cm2": 0.78, "segregation_energy_eV": {"from the interior of Ge": -0.34, "from the interior of NiGe": -0.75}, "electron_barrier_shift_eV": 0.01, "neighbours_at_the_interface": "6 Ni at 1.91 to 2.03 Å"}, "over_all_sorts_of_site_in_r2SCAN": {"lowest_sort": {"at the interface": "in place of Ge", "inside Ge": "in place of Ge", "inside NiGe": "in place of Ni"}, "segregation_energy_eV": {"from the interior of Ge": -0.55, "from the interior of NiGe": -0.69}, "electron_barrier_shift_eV": 0.01}, "sites": [{"relaxed_in": "r2SCAN", "place": "the interior of Ge", "sort": "in place of Ge", "height_over_the_boundary_A": -15.7, "neighbours": "4 Ge at 2.09 to 2.13 Å", "replaces_atom": 40, "counts_as_the_interface": false, "energy_eV": {"r2SCAN": 0.55, "HSE06": 0.12}}, {"relaxed_in": "r2SCAN", "place": "the seventh atomic layer of Ge", "sort": "in place of Ge", "height_over_the_boundary_A": -8.6, "neighbours": "4 Ge at 2.09 to 2.12 Å", "replaces_atom": 75, "counts_as_the_interface": false, "energy_eV": {"r2SCAN": 0.46}}, {"relaxed_in": "r2SCAN", "place": "the third atomic layer of Ge", "sort": "in place of Ge", "height_over_the_boundary_A": -3.0, "neighbours": "4 Ge at 2.05 to 2.14 Å", "replaces_atom": 94, "counts_as_the_interface": true, "energy_eV": {"r2SCAN": 0.26, "HSE06": -0.18}, "electron_barrier_shift_eV": {"r2SCAN": -0.02, "HSE06": -0.02}}, {"relaxed_in": "r2SCAN", "place": "the third atomic layer of Ge", "sort": "in place of Ge", "height_over_the_boundary_A": -2.9, "neighbours": "4 Ge at 2.07 to 2.15 Å", "replaces_atom": 79, "counts_as_the_interface": true, "energy_eV": {"r2SCAN": 0.28}, "electron_barrier_shift_eV": {"r2SCAN": -0.02}}, {"relaxed_in": "r2SCAN", "place": "the first atomic layer of Ge", "sort": "in place of Ge", "height_over_the_boundary_A": -0.2, "neighbours": "3 Ge at 2.04 to 2.09 Å and 2 Ni at 2.04 to 2.15 Å", "replaces_atom": 95, "counts_as_the_interface": true, "energy_eV": {"r2SCAN": 0.46}, "electron_barrier_shift_eV": {"r2SCAN": 0.0}}, {"relaxed_in": "r2SCAN", "place": "the second atomic layer of NiGe", "sort": "in place of Ge", "height_over_the_boundary_A": 1.6, "neighbours": "6 Ni at 1.91 to 2.05 Å", "replaces_atom": 103, "moved_off_that_site_A": 0.6, "largest_move_of_another_atom_A": 1.0, "counts_as_the_interface": true, "energy_eV": {"r2SCAN": 0.0, "HSE06": 0.0}, "electron_barrier_shift_eV": {"r2SCAN": 0.01, "HSE06": 0.01}}, {"relaxed_in": "r2SCAN", "place": "the second atomic layer of NiGe", "sort": "in place of Ge", "height_over_the_boundary_A": 1.6, "neighbours": "5 Ni at 1.90 to 2.01 Å", "replaces_atom": 103, "moved_off_that_site_A": 0.7, "largest_move_of_another_atom_A": 0.8, "counts_as_the_interface": true, "energy_eV": {"r2SCAN": 0.12, "HSE06": 0.1}, "electron_barrier_shift_eV": {"r2SCAN": 0.02, "HSE06": 0.02}}, {"relaxed_in": "r2SCAN", "place": "the interior of NiGe", "sort": "in place of Ni", "height_over_the_boundary_A": 7.8, "neighbours": "1 Ni at 1.93 Å and 3 Ge at 1.94 to 1.96 Å", "replaces_atom": 129, "moved_off_that_site_A": 1.3, "counts_as_the_interface": false, "energy_eV": {"r2SCAN": 0.78}}, {"relaxed_in": "r2SCAN", "place": "the interior of NiGe", "sort": "in place of Ge", "height_over_the_boundary_A": 8.2, "neighbours": "5 Ni at 1.91 to 2.03 Å", "replaces_atom": 136, "moved_off_that_site_A": 0.4, "largest_move_of_another_atom_A": 0.6, "counts_as_the_interface": false, "energy_eV": {"r2SCAN": 0.89, "HSE06": 0.94}}, {"relaxed_in": "r2SCAN", "place": "the interior of NiGe", "sort": "in place of Ge", "height_over_the_boundary_A": 9.8, "neighbours": "5 Ni at 1.90 to 2.03 Å", "replaces_atom": 142, "moved_off_that_site_A": 0.5, "largest_move_of_another_atom_A": 0.6, "counts_as_the_interface": false, "energy_eV": {"r2SCAN": 0.93}}, {"relaxed_in": "r2SCAN", "place": "the interior of NiGe", "sort": "in place of Ni", "height_over_the_boundary_A": 10.1, "neighbours": "3 Ge at 1.94 to 1.96 Å and 1 Ni at 1.94 Å", "replaces_atom": 139, "moved_off_that_site_A": 1.2, "counts_as_the_interface": false, "energy_eV": {"r2SCAN": 0.69}}], "change_in_an_electrons_potential_energy": {"about": "In r²SCAN, with the dopant on that lowest site: the median over the other atoms in slices of 4 Å, against the deep atoms of Ge.", "height_over_the_boundary_A": [-29, -26, -22, -19, -14, -10, -6, -2, 2, 6, 10, 14, 17], "eV": [0.0, 0.0, 0.0, 0.0, 0.0, 0.0, 0.0, 0.01, -0.06, 0.01, -0.01, -0.01, -0.01]}, "structures": {"about": "Cartesian positions in Å, both relaxed in r²SCAN. The doped one has the lowest site at the interface, and began from PET-MAD's relaxed structure. Atoms count from 1.", "cell": [[-8.0261, 0.0, 0.0], [-4.013, -8.0261, 0.0], [0.0, 0.0, 61.3178]], "boundary_z": 37.63, "held_atoms": [1, 2, 8, 9, 15, 16, 22, 23, 29, 30, 31, 32, 33, 34, 35, 36, 161, 164, 165, 169, 170, 171, 172, 173, 174, 175, 176], "clean": ["Ge -8.327 -8.018 7.884", "Ge -7.975 -6.011 9.213", "Ge -1.960 -1.998 10.627", "Ge -6.022 -8.018 12.041", "Ge -8.028 -4.005 13.458", "Ge -8.022 -1.999 14.876", "Ge -6.016 -6.011 16.294", "Ge -4.314 -8.018 7.884", "Ge -3.962 -6.011 9.213", "Ge -5.973 -1.998 10.627", "Ge -10.035 -8.018 12.041", "Ge -4.015 -4.005 13.458", "Ge -4.009 -1.999 14.876", "Ge -10.029 -6.011 16.294", "Ge -4.315 -4.005 7.884", "Ge -3.962 -1.998 9.213", "Ge -9.986 -6.011 10.627", "Ge -2.009 -4.005 12.041", "Ge -8.028 -8.018 13.458", "Ge -8.022 -6.012 14.875", "Ge -2.003 -1.999 16.295", "Ge -8.328 -4.005 7.884", "Ge -7.975 -1.998 9.213", "Ge -5.973 -6.011 10.627", "Ge -6.022 -4.005 12.041", "Ge -4.015 -8.018 13.458", "Ge -4.009 -6.012 14.875", "Ge -6.016 -1.999 16.295", "H -9.834 -8.018 7.622", "H -7.677 -8.018 6.501", "H -11.690 -8.018 6.501", "H -5.821 -8.017 7.622", "H -5.822 -4.005 7.623", "H -3.665 -4.005 6.501", "H -9.835 -4.005 7.624", "H -7.679 -4.005 6.500", "Ge -6.015 -4.005 17.713", "Ge -4.008 -8.018 19.131", "Ge -4.008 -6.013 20.551", "Ge -6.014 -1.999 21.969", "Ge -10.027 -8.019 23.389", "Ge -4.007 -4.003 24.806", "Ge -4.011 -2.003 26.234", "Ge -10.023 -6.007 27.647", "Ge -1.994 -4.003 29.072", "Ge -8.004 -8.020 30.460", "Ge -2.002 -4.006 17.713", "Ge -8.022 -8.018 19.131", "Ge -8.021 -6.012 20.551", "Ge -2.001 -1.997 21.968", "Ge -6.014 -8.020 23.393", "Ge -8.021 -4.004 24.802", "Ge -8.017 -2.002 26.226", "Ge -6.014 -6.004 27.632", "Ge -6.019 -4.021 29.079", "Ge -4.020 -8.000 30.472", "Ge -6.015 -8.018 17.712", "Ge -8.022 -4.006 19.133", "Ge -8.021 -1.998 20.549", "Ge -6.015 -6.014 21.972", "Ge -6.013 -4.005 23.386", "Ge -4.005 -8.019 24.811", "Ge -4.002 -6.007 26.223", "Ge -6.019 -2.006 27.660", "Ge -10.029 -8.014 29.065", "Ge -4.002 -4.009 30.489", "Ge -10.028 -8.018 17.712", "Ge -4.009 -4.006 19.133", "Ge -4.008 -1.998 20.549", "Ge -10.028 -6.012 21.971", "Ge -2.002 -4.002 23.385", "Ge -8.023 -8.022 24.812", "Ge -8.023 -6.008 26.220", "Ge -1.996 -2.002 27.644", "Ge -6.009 -8.009 29.038", "Ge -8.023 -4.017 30.513", "Ge -8.034 -6.051 31.919", "Ge -1.992 -2.015 33.305", "Ge -2.011 0.002 34.707", "Ge -7.992 -3.668 36.175", "Ge -8.164 -0.377 36.301", "Ge -4.005 -6.008 31.919", "Ge -6.003 -1.899 33.290", "Ge -6.072 -0.025 34.925", "Ge -4.024 -4.022 35.978", "Ge -3.429 -2.050 37.419", "Ge -3.994 -1.988 31.882", "Ge -10.035 -6.097 33.370", "Ge -9.957 -4.063 34.710", "Ge -7.950 -7.972 36.207", "Ge -7.044 -6.281 37.838", "Ge -8.019 -1.973 31.887", "Ge -6.021 -5.994 33.326", "Ge -6.053 -3.903 34.651", "Ge -4.537 -5.991 37.373", "Ni -3.204 -5.627 39.341", "Ni -7.289 -4.038 38.423", "Ni -4.328 -7.911 38.760", "Ni -4.584 -1.475 39.584", "Ge -2.176 -1.241 39.582", "Ge -4.894 -3.820 39.074", "Ge -9.565 -4.264 38.578", "Ge -6.861 -1.760 38.917", "Ni -7.002 -0.674 40.966", "Ni -7.122 -7.166 40.094", "Ni -8.598 -2.871 40.408", "Ni -4.529 -4.414 41.367", "Ge -10.191 -4.484 41.231", "Ge -4.729 -6.772 40.774", "Ge -9.454 -7.114 40.092", "Ge -6.961 -4.830 40.625", "Ni -6.887 -3.663 42.636", "Ni -2.888 -2.164 41.725", "Ni -8.452 -5.973 42.143", "Ni -4.403 -7.430 43.036", "Ge -10.069 -7.528 42.881", "Ge -8.555 -1.749 42.454", "Ge -5.249 -2.107 41.848", "Ge -6.780 -7.850 42.342", "Ni -2.790 -5.189 43.443", "Ge -5.151 -5.120 43.577", "Ni -8.927 -2.122 37.745", "Ni -6.776 -6.695 44.350", "Ni -4.292 -0.951 43.841", "Ni -8.276 -2.455 44.701", "Ge -5.925 -2.504 44.584", "Ge -8.430 -4.795 44.142", "Ge -2.634 -2.848 44.004", "Ni -2.655 -1.679 46.018", "Ni -6.696 -0.182 45.124", "Ni -4.187 -3.954 45.522", "Ni -8.161 -5.463 46.401", "Ge -5.807 -5.525 46.289", "Ge -8.330 -7.805 45.856", "Ge -1.021 -0.128 45.258", "Ge -10.541 -5.875 45.690", "Ni -2.521 -4.713 47.698", "Ni -6.574 -3.202 46.813", "Ni -4.065 -6.998 47.196", "Ni -4.039 -0.470 48.115", "Ge -1.688 -0.535 47.999", "Ge -4.190 -2.807 47.545", "Ge -8.928 -3.136 46.936", "Ge -6.416 -0.868 47.391", "Ni -10.414 -7.730 49.405", "Ni -6.454 -6.233 48.504", "Ni -7.957 -1.975 48.898", "Ni -3.908 -3.528 49.793", "Ge -9.568 -3.552 49.637", "Ge -4.073 -5.838 49.193", "Ge -8.797 -6.158 48.640", "Ge -6.293 -3.890 49.076", "Ni -6.317 -2.745 51.091", "Ni -2.323 -1.271 50.255", "Ni -7.833 -4.985 50.593", "Ni -3.788 -6.484 51.423", "Ge -9.451 -6.551 51.407", "Ge -7.968 -0.801 50.918", "Ge -4.679 -1.190 50.347", "Ge -6.164 -6.933 50.762", "Ni -6.199 -5.740 52.740", "Ni -2.194 -4.256 51.807", "Ni -7.706 -8.019 52.254", "Ni -7.701 -1.494 53.126", "Ge -5.348 -1.563 53.013", "Ge -7.874 -3.815 52.664", "Ge -4.553 -4.171 52.068", "Ge -1.996 -1.959 52.549", "Ni -2.071 -0.742 54.432", "Ni -10.135 -7.265 53.550", "Ni -3.611 -3.020 53.935", "Ni -7.586 -4.522 54.818", "Ge -5.234 -4.591 54.704", "Ge -7.746 -6.860 54.256", "Ge -4.461 -7.197 53.663", "Ge -9.975 -4.928 54.111"], "doped": ["Ge -8.327 -8.018 7.904", "Ge -7.975 -6.011 9.234", "Ge -1.958 -1.987 10.650", "Ge -6.016 -8.004 12.066", "Ge -8.021 -3.982 13.485", "Ge -8.012 -1.973 14.905", "Ge -6.004 -5.977 16.325", "Ge -4.314 -8.018 7.904", "Ge -3.962 -6.011 9.234", "Ge -5.971 -1.987 10.650", "Ge -10.029 -8.004 12.066", "Ge -4.008 -3.982 13.485", "Ge -3.998 -1.973 14.905", "Ge -10.017 -5.977 16.325", "Ge -4.315 -4.005 7.905", "Ge -3.962 -1.998 9.234", "Ge -9.984 -6.000 10.650", "Ge -2.003 -3.991 12.066", "Ge -8.021 -7.995 13.485", "Ge -8.011 -5.986 14.904", "Ge -1.991 -1.964 16.326", "Ge -8.328 -4.005 7.904", "Ge -7.975 -1.998 9.234", "Ge -5.971 -6.000 10.650", "Ge -6.016 -3.990 12.066", "Ge -4.008 -7.995 13.485", "Ge -3.998 -5.986 14.904", "Ge -6.004 -1.964 16.326", "H -9.834 -8.018 7.642", "H -7.677 -8.018 6.521", "H -11.690 -8.018 6.521", "H -5.821 -8.017 7.642", "H -5.822 -4.005 7.643", "H -3.665 -4.005 6.521", "H -9.835 -4.005 7.644", "H -7.679 -4.004 6.520", "Ge -6.000 -3.968 17.746", "Ge -3.991 -7.971 19.167", "Ge -3.988 -5.963 20.589", "Ge -5.993 -1.940 22.008", "Ge -10.002 -7.958 23.430", "Ge -3.980 -3.930 24.851", "Ge -3.980 -1.927 26.284", "Ge -9.993 -5.928 27.692", "Ge -1.957 -3.924 29.120", "Ge -7.969 -7.922 30.509", "Ge -1.987 -3.968 17.746", "Ge -8.005 -7.971 19.167", "Ge -8.001 -5.962 20.589", "Ge -1.979 -1.938 22.007", "Ge -5.989 -7.959 23.433", "Ge -7.994 -3.934 24.848", "Ge -7.988 -1.928 26.272", "Ge -5.983 -5.923 27.679", "Ge -5.988 -3.934 29.125", "Ge -3.982 -7.903 30.540", "Ge -6.000 -7.980 17.746", "Ge -8.005 -3.959 19.168", "Ge -8.000 -1.948 20.586", "Ge -5.993 -5.955 22.012", "Ge -5.988 -3.943 23.429", "Ge -3.979 -7.948 24.854", "Ge -3.973 -5.934 26.268", "Ge -5.989 -1.921 27.708", "Ge -9.997 -7.927 29.118", "Ge -3.969 -3.922 30.529", "Ge -10.013 -7.980 17.745", "Ge -3.992 -3.959 19.168", "Ge -3.988 -1.948 20.587", "Ge -10.006 -5.953 22.011", "Ge -1.976 -3.940 23.428", "Ge -7.995 -7.953 24.855", "Ge -7.992 -5.938 26.265", "Ge -1.963 -1.919 27.697", "Ge -5.969 -7.921 29.094", "Ge -7.988 -3.924 30.567", "Ge -7.987 -5.955 31.977", "Ge -1.972 -1.912 33.361", "Ge -1.973 0.091 34.791", "Ge -7.941 -3.376 36.262", "Ge -8.079 -0.373 36.319", "Ge -3.966 -5.896 31.986", "Ge -5.947 -1.817 33.324", "Ge -6.017 0.075 34.922", "Ge -3.965 -3.984 36.048", "Ge -3.619 -1.915 37.457", "Ge -3.952 -1.899 31.914", "Ge -9.985 -5.965 33.426", "Ge -9.894 -3.931 34.794", "Ge -7.942 -7.782 36.264", "Ge -7.025 -6.053 37.940", "Ge -7.986 -1.881 31.950", "Ge -5.983 -5.897 33.405", "Ge -6.001 -3.793 34.728", "Ge -4.524 -6.024 37.418", "Ni -3.217 -5.518 39.333", "Ni -7.267 -3.664 38.547", "Ni -3.551 -7.938 38.694", "Ni -5.507 -1.646 39.156", "Ge -2.605 -1.236 39.663", "Ge -4.937 -3.883 39.138", "Ge -9.563 -4.140 38.568", "C -7.415 -1.743 39.241", "Ni -7.087 -0.808 40.925", "Ni -7.159 -7.044 40.121", "Ni -8.681 -2.752 40.410", "Ni -4.549 -4.494 41.405", "Ge -10.202 -4.490 41.232", "Ge -4.764 -6.846 40.612", "Ge -9.517 -7.170 39.933", "Ge -7.044 -4.762 40.657", "Ni -6.915 -3.646 42.667", "Ni -2.904 -2.238 41.817", "Ni -8.526 -6.031 42.110", "Ni -4.440 -7.422 42.959", "Ge -10.121 -7.594 42.823", "Ge -8.610 -1.755 42.512", "Ge -5.254 -2.164 41.743", "Ge -6.830 -7.875 42.310", "Ni -2.818 -5.233 43.424", "Ge -5.188 -5.143 43.586", "Ni -8.950 -1.891 38.028", "Ni -6.796 -6.736 44.339", "Ni -4.329 -0.974 43.804", "Ni -8.289 -2.498 44.727", "Ge -5.933 -2.529 44.587", "Ge -8.452 -4.847 44.120", "Ge -2.657 -2.905 44.052", "Ni -2.663 -1.705 46.030", "Ni -6.706 -0.216 45.109", "Ni -4.208 -4.001 45.535", "Ni -8.181 -5.495 46.394", "Ge -5.833 -5.563 46.281", "Ge -8.346 -7.840 45.833", "Ge -1.027 -0.154 45.226", "Ge -10.554 -5.909 45.677", "Ni -2.530 -4.741 47.694", "Ni -6.579 -3.231 46.812", "Ni -4.081 -7.019 47.185", "Ni -4.045 -0.491 48.102", "Ge -1.694 -0.554 47.997", "Ge -4.203 -2.834 47.547", "Ge -8.932 -3.166 46.949", "Ge -6.427 -0.891 47.382", "Ni -10.419 -7.751 49.399", "Ni -6.463 -6.254 48.501", "Ni -7.963 -1.991 48.900", "Ni -3.912 -3.549 49.795", "Ge -9.576 -3.571 49.633", "Ge -4.082 -5.860 49.186", "Ge -8.804 -6.179 48.636", "Ge -6.299 -3.907 49.079", "Ni -6.318 -2.755 51.091", "Ni -2.325 -1.285 50.254", "Ni -7.838 -4.997 50.593", "Ni -3.792 -6.493 51.420", "Ge -9.456 -6.561 51.401", "Ge -7.971 -0.811 50.917", "Ge -4.679 -1.204 50.341", "Ge -6.166 -6.943 50.763", "Ni -6.199 -5.740 52.740", "Ni -2.195 -4.262 51.808", "Ni -7.709 -8.022 52.253", "Ni -7.701 -1.494 53.126", "Ge -5.348 -1.563 53.013", "Ge -7.877 -3.818 52.663", "Ge -4.552 -4.175 52.070", "Ge -1.996 -1.962 52.550", "Ni -2.071 -0.742 54.432", "Ni -10.135 -7.265 53.550", "Ni -3.611 -3.020 53.936", "Ni -7.586 -4.522 54.818", "Ge -5.234 -4.591 54.704", "Ge -7.746 -6.860 54.256", "Ge -4.461 -7.197 53.663", "Ge -9.975 -4.928 54.112"]}, "notes_on_the_results": {"warnings": ["HSE06 puts another of the sites 0.18 eV under r²SCAN's lowest, which the main values keep.", "In r²SCAN the Fermi level of the clean and doped cells lies at or past a band edge of Ge. Carriers then limit the shift, which depends on the method's gap and the slab's thickness.", "In r²SCAN the segregation energy from Ge changes by +0.21 eV at the lower density, so the main value isn't a lone dopant's.", "Inside NiGe, r²SCAN puts C 0.20 eV lower in place of Ni, so the main value from there isn't counted from its lowest site."]}, "run_times": ["r²SCAN relaxation in our DFT code, 33 runs (176 to 177 atoms): 600 to 1,741 s each on 16 vCPUs (AMD EPYC, Intel Xeon).", "search of the dopant's sites with the learned potential PET-MAD (176 atoms): 713 s on 16 vCPUs (AMD EPYC).", "r²SCAN single point in our DFT code, 14 runs (2 to 176 atoms): 5 to 304 s each on 16 vCPUs (AMD EPYC, Intel Xeon).", "r²SCAN single point in our DFT code, 21 runs (176 to 352 atoms): 300 to 741 s each on 32 vCPUs (AMD EPYC).", "HSE06 single point in our DFT code, 12 runs (176 atoms): 411 to 719 s each on 32 vCPUs (AMD EPYC).", "r²SCAN relaxation in our DFT code, 5 runs (352 atoms): 499 to 977 s each on 60 vCPUs (Intel Xeon).", "r²SCAN band edges of a bulk crystal in our DFT code, 2 runs (2 atoms): 6 to 7 s each on 16 vCPUs (AMD EPYC).", "HSE06 band edges of a bulk crystal in our DFT code (2 atoms): 9 s on 16 vCPUs (AMD EPYC)."]}